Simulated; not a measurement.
{"formula": "ZnZrO3", "space_group": "R-3c", "property": "relaxed structure and formation energy", "method": {"name": "r²SCAN", "program": "dft", "known_error": "On oxides and halides in our tests, it missed measured formation enthalpies by 0.07 eV per atom and volumes by 1% on average. Its competing phases and elements may have used any of our builds. Put on one zero, their energies agreed within 0.13 meV per atom in nine of ten, but about one magnetic run in fifty ended in another state."}, "notes": ["The hull is built from a list of measured and predicted phases of these elements, in the same method. Most of those were relaxed by a learned potential and then loosely by DFT, which in a few left the potential's cell as it was.", "In our tests the cohesive energies of 22 transition metals missed by 0.4 eV per atom on average, and a compound carries its elements' errors in proportion.", "The formation energy is relative to hcp Zn, ω-Zr (lower in r²SCAN than its usual form) and O₂ molecules.", "Our list of phases has no other structure of this formula, so none was compared.", "The gap in r²SCAN is typically 20 to 30% too narrow, by our tests."], "values": {"formation_energy_eV_per_atom": -2.802, "energy_above_hull_meV_per_atom": 98, "cohesive_energy_eV_per_atom": 5.94, "band_gap_eV": 4.22, "gap_is_direct": false, "least_direct_gap_eV": 4.27, "density_g_per_cm3": 5.65, "volume_Å3_per_atom": 12.02, "magnetic_order": "none", "dimensions_of_bonding": 3, "is_polar": false, "nearest_neighbours_Å": {"Zn–O": 1.91, "Zr–O": 2.11}, "neighbours": {"Zn": "3 O at 1.91 Å [ZnO₃ trigonal plane]", "Zr": "6 O at 2.11 Å [ZrO₆ octahedron]", "O": "1 Zn at 1.91 Å and 2 Zr at 2.11 Å"}, "shortest_distances_of_other_pairs_Å": {"Zn–Zr": 3.32, "Zn–Zn": 3.93, "Zr–Zr": 3.93}, "lowest_mixture_of_other_formulas": [{"formula": "ZrO2", "space_group": "P2_1/c", "share_of_atoms": 0.6, "formation_energy_eV_per_atom": -3.742, "structure_is_from": "the Materials Project"}, {"formula": "ZnO", "space_group": "P6_3mc", "share_of_atoms": 0.4, "formation_energy_eV_per_atom": -1.636, "structure_is_from": "the Materials Project"}], "energy_above_that_mixture_meV_per_atom": 98}, "structure": {"cell": {"a": 5.346, "c": 14.573}, "sites": [["Zn", "6a", 0, 0, 0.25], ["Zr", "6b", 0, 0, 0], ["O", "18e", 0.3575, 0, 0.25]], "relaxed_in": "r²SCAN", "before_relaxation": {"source": "a guess, made by putting other elements into a known structure and scaling its cell", "space_group": "R-3c", "cell": {"a": 5.504, "c": 13.922}, "sites": [["Zn", "6a", 0, 0, 0.25], ["Zr", "6b", 0, 0, 0], ["O", "18e", 0.415, 0, 0.25]]}}, "notes_on_the_results": {"notes": ["DFT reaches this structure both by itself and after a learned potential has taken the relaxation's first steps. No distortion of lower symmetry was looked for, except any that an order of spins or orbitals brings, so the crystal may be unstable against one.", "Through its 3 O, Zn shares corners with 6 Zr. Through its 6 O, Zr shares corners with 6 Zn and 6 Zr (Zr–O–Zr 138°).", "No moments survive from a start with parallel spins.", "The band gap is indirect, from a point near k = (0, 0, 0.57) to Γ. At their nearest, the two edges' k-points lie 0.25 Å⁻¹ apart. The least direct gap lies at Γ. Here k is in the reciprocal axes of the conventional cell."]}, "run_times": {"relaxation_and_ground_state": ["The learned potential PET-MAD, first guess at the structure, which DFT may not use (10 atoms): 12 s on 4 vCPUs (AMD EPYC).", "r²SCAN single point, 3 runs (10 atoms): from 6 s (108 k-points, spin-polarised) to 6 s (7×7×7 k-mesh) on 4 vCPUs (AMD EPYC), summing to 18 s.", "r²SCAN relaxation, 2 runs (10 atoms): 7 s (4×4×4 k-mesh, 6 steps) and 9 s (108 k-points, 5 steps) on 4 vCPUs (AMD EPYC).", "r²SCAN single point with band energies, 2 runs (10 atoms, 108 k-points): 4 s (bands at 10 k-points) and 6 s (bands at 66 k-points) on 4 vCPUs (AMD EPYC).", "Together these used 3.7 vCPU-minutes."]}}